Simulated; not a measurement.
{"formula": "ScZr5Zn4", "space_group": "P4/mmm", "property": "magnetic moments under pressure", "method": {"name": "r²SCAN, from cells of slightly less and more volume with the shape and atoms relaxed, at 0 K", "program": "dft", "known_error": "In our tests of r²SCAN on three strongly magnetic metals, the net moment's fall with pressure was within 12% of the measured one in two of them, but three times too small in YFe₂, and in 29 crystals whose d ln m/d ln V was 1 or more, another meta-GGA found no magnetic order in half, and typically differed by a factor of two in the rest."}, "caution": "The crystal's structure or ground state is in some doubt; see the notes after the results.", "values": {"log_moment_slope_with_log_volume": 1.2, "hydrostatic_bulk_modulus_GPa": 101}, "structure": {"cell": {"a": 3.305, "c": 17.874}, "sites": [["Sc", "1a", 0, 0, 0], ["Zr", "1d", 0.5, 0.5, 0.5], ["Zr", "2h", 0.5, 0.5, 0.1229], ["Zr", "2h", 0.5, 0.5, 0.3127], ["Zn", "2g", 0, 0, 0.2183], ["Zn", "2g", 0, 0, 0.4065]], "relaxed_in": "r²SCAN", "starting_structure": "a calculated one from the Alexandria database"}, "ground_state": {"method": "r²SCAN", "program": "dft", "energy_above_hull_meV_per_atom": 47, "magnetic_order": "ferromagnetic", "kind_of_order_is_decided_in_this_method": false}, "notes_on_the_results": {"notes": ["With 2% less and more volume (steps of 0.02 in ln V), and the shape and atoms relaxed, in the same magnetic order, the pressure changes by +2.09 and −1.94 GPa, which is a bulk modulus of 101 GPa. Each 1% of volume changes a by 0.32% and c by 0.36%.", "The integral of the spin density's size, which is 0.09 μB per atom, changes by −2.96% when squeezed and by +1.84% when stretched, so d ln m/d ln V is 1.20. The net moment changes by −0.017 and +0.009 μB per formula unit.", "The remaining notes are on the crystal's structure and ground state.", "The magnetic order is undecided, since the lowest states are too close to rank with confidence. DFT often gives a metal weak moments that the real one lacks, so this one's may not be real."]}, "run_times": {"this_property": ["r²SCAN relaxation in a fixed cell, 7 runs (10 atoms, 484 k-points, spin-polarised): from 19 s (1 step) to 67 s (3 steps) on 16 vCPUs (Intel Xeon), summing to 4.5 min."]}}